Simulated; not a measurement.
{"formula": "La2MgTiO6", "space_group": "C2/m", "property": "spin–orbit splittings at the band edges", "method": {"name": "r²SCAN with spin–orbit coupling", "program": "dft", "known_error": "In our tests on 11 semiconductors with no atom heavier than tellurium, r²SCAN's split-off energies were typically 5% under the measured ones (in Carrier and Wei, arXiv:cond-mat/0403409), while its gaps are usually too narrow, and its spin splittings have had only one test against measurement (Sakano et al., arXiv:1205.3005)."}, "notes": ["The bands, and so the gap, were made self-consistent with spin–orbit coupling, with no atom moved.", "The crystal has an inversion, which with time reversal keeps every level twofold, so no band's spins are split.", "Coordinates of k are in the reciprocal axes of the conventional cell.", "The remaining notes are on the crystal's structure and ground state.", "In a wide-gap oxide of Ti, V, Nb, Ta, Mo or W, the gap in r²SCAN is typically 0 to 15% below the measured edge of absorption, by our tests."], "structure": {"cell": {"a": 9.626, "b": 5.537, "c": 5.593, "beta": 125.38}, "sites": [["La", "4i", 0.2505, 0, 0.7419], ["Mg", "2a", 0, 0, 0], ["Ti", "2d", 0, 0.5, 0.5], ["O", "4i", 0.2575, 0, 0.1733], ["O", "8j", 0.0459, 0.2548, 0.303]], "relaxed_in": "r²SCAN", "starting_structure": "a calculated one from the Alexandria database"}, "values": {"r²SCAN_gap_without_the_coupling_eV": 3.7, "r²SCAN_gap_with_the_coupling_eV": 3.69, "valence_top_at": "Γ", "conduction_bottom_at": "zone-boundary point k = (1, 0, 0)", "valence_spin_splitting_meV": 0, "valence_spin_splitting_coefficient_α_eV_Å": 0, "conduction_spin_splitting_meV": 0, "conduction_spin_splitting_coefficient_α_eV_Å": 0}, "ground_state": {"method": "r²SCAN", "program": "dft", "energy_above_hull_meV_per_atom": 5, "magnetic_order": "none"}, "notes_on_the_results": {"notes": ["Without the coupling, the valence edge at Γ has three levels within 218 meV. With it, the second pair of levels there lies 156 meV lower than the first, and the third 246 meV lower. The closest fit to one threefold level has a split-off energy of 93 meV. That doesn't count as a value, since unrelated levels can fit an energy so far under their spread by chance.", "Without the coupling, the conduction edge isn't a threefold level that lies clear of the other bands, so it gets no split-off energy.", "The remaining notes are on the crystal's structure and ground state.", "The crystal lies 5 meV per atom above another structure of this formula, a measured one (COD 1521493) in space group P2_1/c."]}, "run_times": {"this_property": ["r²SCAN+SOC single point with band energies (10 atoms, 4×4×4 k-mesh, with a search for the band edges over many further k-points): 8 s on 16 vCPUs (AMD EPYC)."]}}